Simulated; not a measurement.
{"formula": "La2(HPO3)3", "space_group": "Pnma", "property": "elastic stiffness", "method": {"name": "r²SCAN, from the stresses under strains of about 1% with the atoms relaxed, at 0 K", "program": "dft", "known_error": "In our tests of r²SCAN on semiconductors and insulators without moments, the bulk modulus was typically 6% from the measured one (167 crystals), and the shear modulus 4%, mostly too high (57)."}, "notes": ["The constants are the independent ones, in Voigt's notation, with x along a and y in the plane of a and b.", "The first three moduli are a polycrystal's, as Hill's means of Reuss's and Voigt's bounds, and they give the sound speeds and the Debye temperature. The hydrostatic bulk modulus is a single crystal's, in the limit of zero pressure. The minimum conductivity is Cahill's estimate of what vibrations alone would carry in the same solid fully disordered, at high temperature, and isn't the crystal's.", "An elastically stable crystal can still have unstable vibrations.", "The remaining notes are on the crystal's structure and ground state.", "The gap in r²SCAN is typically 20 to 30% too narrow, by our tests."], "values": {"bulk_modulus_GPa": 67.4, "shear_modulus_GPa": 27.6, "young_modulus_GPa": 72.9, "poisson_ratio": 0.32, "elastically_stable": true, "elastic_constants_GPa": {"C11": 117, "C12": 44.4, "C13": 56.8, "C22": 94.1, "C23": 29.9, "C33": 148, "C44": 11.1, "C55": 40.4, "C66": 28.0}, "density_g_per_cm3": 4.0, "hydrostatic_bulk_modulus_GPa": 65.8, "bulk_modulus_bounds_GPa": [65.8, 69.0], "shear_modulus_bounds_GPa": [24.1, 31.1], "universal_anisotropy_index": 1.5, "bulk_over_shear_modulus": 2.44, "young_moduli_along_x_y_z_GPa": [82.9, 76.7, 119], "linear_compressibilities_along_x_y_z_per_TPa": [3.83, 7.63, 3.75], "longitudinal_sound_speed_km_per_s": 5.1, "transverse_sound_speed_km_per_s": 2.63, "mean_sound_speed_km_per_s": 2.94, "debye_temperature_K": 376, "minimum_lattice_thermal_conductivity_W_per_m_K": 1.1}, "structure": {"cell": {"a": 8.31, "b": 14.621, "c": 7.071}, "sites": [["La", "8d", 0.1999, 0.0731, 0.1513], ["H", "4c", 0.3787, 0.25, 0.5584], ["H", "8d", 0.1075, 0.1854, 0.732], ["P", "4c", 0.4662, 0.25, 0.3882], ["P", "8d", 0.0495, 0.1023, 0.6639], ["O", "4c", 0.1468, 0.25, 0.0709], ["O", "8d", 0.0667, 0.0316, 0.8266], ["O", "8d", 0.0733, 0.6606, 0.7872], ["O", "8d", 0.1253, 0.6128, 0.3888], ["O", "8d", 0.1622, 0.0716, 0.5042]], "relaxed_in": "r²SCAN", "starting_structure": "a measured one from the Crystallography Open Database"}, "ground_state": {"method": "r²SCAN", "program": "dft", "energy_above_hull_meV_per_atom": 38, "magnetic_order": "none"}, "run_times": {"this_property": ["r²SCAN relaxation in a fixed cell for the elastic constants, 7 runs (68 atoms, 24 k-points): from 57 s (6 steps) to 85 s (5 steps) on 16 vCPUs (Intel Xeon), summing to 7.9 min."]}}